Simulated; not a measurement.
{"formula": "NaBaCr2F9", "space_group": "P2_1/c", "property": "effective masses", "method": {"name": "r²SCAN+U without spin–orbit coupling or phonons, as the bare bands' conductivity masses, averaged over each edge's carriers at 300 K", "program": "The DFT code and BoltzTraP2 26.3.1"}, "notes": ["A carrier's mass is the harmonic mean over directions.", "The distance to the next band is the least at one k-point, among the states within 0.1 eV of the edge.", "The moments are held in their order, which a real crystal may have lost at 300 K. Another order, even of nearly the same energy, can halve or double a heavy mass.", "Values are capped at 50 mₑ. A heavier mass is only rough, and the interpolation's noise can make it far too light.", "These masses can depend strongly on the U, and with the same U two codes differed by a quarter in one of our tests. Real carriers in such a crystal may hop as small polarons, which are left out.", "Coordinates of k are in the reciprocal axes of the conventional cell.", "The remaining notes are on the crystal's structure and ground state.", "In our tests on five chlorides and bromides, the gap in r²SCAN with a U was up to 1.5 eV too narrow. We have tested no fluoride, whose gap may be several eV too narrow.", "r²SCAN+U can choose the wrong magnetic order, or give one to a crystal that really has none."], "caution": "Some of these results are doubtful; see the notes after them.", "structure": {"cell": {"a": 5.397, "b": 17.342, "c": 8.946, "beta": 125.41}, "sites": [["Na", "4e", 0.0575, 0.0395, 0.307], ["Ba", "4e", 0.1595, 0.7148, 0.9333], ["Cr", "4e", 0.3097, 0.1215, 0.0904], ["Cr", "4e", 0.4939, 0.5795, 0.7285], ["F", "4e", 0.0869, 0.5754, 0.4993], ["F", "4e", 0.1089, 0.0815, 0.558], ["F", "4e", 0.1244, 0.208, 0.9379], ["F", "4e", 0.2835, 0.1649, 0.2733], ["F", "4e", 0.3011, 0.6626, 0.3005], ["F", "4e", 0.3209, 0.0671, 0.9044], ["F", "4e", 0.3294, 0.5806, 0.8634], ["F", "4e", 0.4992, 0.0322, 0.2478], ["F", "4e", 0.4912, 0.1871, 0.7808]], "relaxed_in": "r²SCAN+U (U = 1 eV on Cr)", "starting_structure": "a measured one from the Crystallography Open Database"}, "values": {"electron_mass_mₑ": 20, "electron_masses_by_direction_mₑ": {"at 9° from a": 8.2, "at 9° from the normal to the ab plane": 35, "along b": "over 50"}, "electron_density_of_states_mass_mₑ": 14, "effective_density_of_conduction_states_at_300_K_per_cm3": 1.3e+21, "conduction_bottom_at": "near k = (0.27, 0, −0.36)", "distance_to_the_next_conduction_band_of_its_spin_eV": 0.0, "hole_mass_mₑ": 37, "hole_masses_by_direction_mₑ": {"at 5° from c": 15, "at 5° from the normal to the bc plane": "over 50", "along b": "over 50"}, "hole_density_of_states_mass_mₑ": 17, "effective_density_of_valence_states_at_300_K_per_cm3": 1.8e+21, "valence_top_at": "zone-boundary point k = (0.5, 0, 0)", "distance_to_the_next_valence_band_of_its_spin_eV": 0.0}, "ground_state": {"method": "r²SCAN+U", "program": "dft", "energy_above_hull_meV_per_atom": 0, "magnetic_order": "antiferromagnetic", "kind_of_order_is_decided_in_this_method": false}, "notes_on_the_results": {"notes": ["Electrons, whose edge lies at a point near k = (0.27, 0, −0.36): 8.24 mₑ at 9° from a, 35.1 at 9° from the normal to the ab plane and over 32000 along b, with a harmonic mean of 20.0. Their density-of-states mass, with all bands and valleys, is 13.9 mₑ. At the edge's own wavevector, the next band of its spin lies 0.05 eV higher. Among the states within 0.1 eV of the edge, that vertical distance falls to zero.", "Holes, whose edge lies at the zone-boundary point k = (0.5, 0, 0): 15.1 mₑ at 5° from c, 66 at 5° from the normal to the bc plane and over 100000 along b, with a harmonic mean of 36.8. Their density-of-states mass, with all bands and valleys, is 17.4 mₑ. At the edge's own wavevector, the next band of its spin lies 0.01 eV lower. Among the states within 0.1 eV of the edge, that vertical distance falls to zero.", "The remaining notes are on the crystal's structure and ground state.", "The magnetic order is undecided, since the lowest states are too close to rank with confidence."], "on_the_method": {"known_error": "We have no test on magnets or on bands as narrow as its electrons' and holes', whose masses depend strongly on the functional and the U, and whose real carriers often hop as small polarons."}}, "run_times": {"this_property": ["r²SCAN+U single point with band energies, 8 runs (52 atoms, 72 k-points, spin-polarised): from 90 s (bands at 1 k-point) to 7.2 min (bands at 160 k-points) on 16 vCPUs (AMD EPYC), summing to 39 min.", "BoltzTraP2, band interpolation and Boltzmann transport (52 atoms, 36 bands, 144 irreducible k-points): 7 s on 4 vCPUs (AMD EPYC).", "Together these used 10 vCPU-hours."]}}